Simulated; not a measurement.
{"formula": "La3O3S", "space_group": "R-3", "property": "shifts of the vibrations at Γ with pressure", "method": {"name": "harmonic modes at Γ, from force constants by perturbation theory in r²SCAN, in cells with 2% less and more volume, with the shape and atoms relaxed", "program": "The DFT code, with our own scripts for the modes and their slopes", "known_error": "In our tests on 14 insulators without moments, half of 62 measured slopes, all under 10 cm⁻¹ per GPa, were met within 0.4, and nine in ten within 1.1."}, "notes": ["A Grüneisen parameter is −d ln ν/d ln V, and a slope is that times the frequency over the bulk modulus, both at zero pressure and 0 K.", "In our tests, two codes' Grüneisen parameters differed by up to 0.15 for lines above 170 cm⁻¹, and mostly by up to 0.4 for those from 90 to 150, and none under 90 was compared. For a line near 90 cm⁻¹ that pressure softens fast, they were −5.9 and −4.4.", "Polar modes are taken at their transverse frequencies."], "caution": "The crystal's structure or ground state is in some doubt; see the notes after the results.", "structure": {"cell": {"a": 7.016, "c": 20.788}, "sites": [["La", "18f", 0.0003, 0.3334, 0.26], ["O", "18f", 0.0007, 0.6684, 0.6235], ["S", "6c", 0, 0, 0.1667]], "relaxed_in": "r²SCAN", "starting_structure": "a calculated one from the Alexandria database"}, "values": {"highest_mode_slope_cm-1_per_GPa": 4.6, "highest_mode_gruneisen_parameter": 0.92, "least_gruneisen_parameter_of_modes_from_50_cm-1": 0.6, "modes": [{"frequency_cm-1": 97, "symmetry": "Eg", "allowed_in": "Raman", "gruneisen_parameter": 0.8, "slope_cm-1_per_GPa": 0.9, "kinetic_energy_and_motion": "La 98%"}, {"frequency_cm-1": 110, "symmetry": "Eg", "allowed_in": "Raman", "gruneisen_parameter": 1.2, "slope_cm-1_per_GPa": 1.4, "kinetic_energy_and_motion": "La 98%"}, {"frequency_cm-1": 111, "symmetry": "Eu", "allowed_in": "infrared", "gruneisen_parameter": 1.3, "slope_cm-1_per_GPa": 1.7, "kinetic_energy_and_motion": "La 98%"}, {"frequency_cm-1": 128, "symmetry": "Ag", "allowed_in": "Raman", "gruneisen_parameter": 0.6, "slope_cm-1_per_GPa": 0.9, "kinetic_energy_and_motion": "La 96%"}, {"frequency_cm-1": 130, "symmetry": "Au", "allowed_in": "infrared", "gruneisen_parameter": 1.4, "slope_cm-1_per_GPa": 2.1, "kinetic_energy_and_motion": "La 98%"}, {"frequency_cm-1": 146, "symmetry": "Ag", "allowed_in": "Raman", "gruneisen_parameter": 1.7, "slope_cm-1_per_GPa": 2.8, "kinetic_energy_and_motion": "La 100%"}, {"frequency_cm-1": 156, "symmetry": "Au", "allowed_in": "infrared", "gruneisen_parameter": 1.4, "slope_cm-1_per_GPa": 2.5, "kinetic_energy_and_motion": "La 99%"}, {"frequency_cm-1": 177, "symmetry": "Eu", "allowed_in": "infrared", "gruneisen_parameter": 1.2, "slope_cm-1_per_GPa": 2.4, "kinetic_energy_and_motion": "La 89%"}, {"frequency_cm-1": 179, "symmetry": "Eg", "allowed_in": "Raman", "gruneisen_parameter": 1.13, "slope_cm-1_per_GPa": 2.3, "kinetic_energy_and_motion": "La 90%"}, {"frequency_cm-1": 184, "symmetry": "Ag", "allowed_in": "Raman", "gruneisen_parameter": 1.21, "slope_cm-1_per_GPa": 2.5, "kinetic_energy_and_motion": "La 96%"}, {"frequency_cm-1": 194, "symmetry": "Eu", "allowed_in": "infrared", "gruneisen_parameter": 2.54, "slope_cm-1_per_GPa": 5.5, "kinetic_energy_and_motion": "S 81%, La 17%"}, {"frequency_cm-1": 205, "symmetry": "Eg", "allowed_in": "Raman", "gruneisen_parameter": 2.12, "slope_cm-1_per_GPa": 4.9, "kinetic_energy_and_motion": "S 86%"}, {"frequency_cm-1": 222, "symmetry": "Au", "allowed_in": "infrared", "gruneisen_parameter": 2.53, "slope_cm-1_per_GPa": 6.3, "kinetic_energy_and_motion": "S 78%"}, {"frequency_cm-1": 225, "symmetry": "Ag", "allowed_in": "Raman", "gruneisen_parameter": 2.49, "slope_cm-1_per_GPa": 6.3, "kinetic_energy_and_motion": "S 77%, O 22%"}, {"frequency_cm-1": 239, "symmetry": "Ag", "allowed_in": "Raman", "gruneisen_parameter": 2.44, "slope_cm-1_per_GPa": 6.5, "kinetic_energy_and_motion": "O 74%, S 22%; stretches La–O"}, {"frequency_cm-1": 243, "symmetry": "Au", "allowed_in": "infrared", "gruneisen_parameter": 2.76, "slope_cm-1_per_GPa": 7.5, "kinetic_energy_and_motion": "O 96%; stretches La–O"}, {"frequency_cm-1": 277, "symmetry": "Eg", "allowed_in": "Raman", "gruneisen_parameter": 1.17, "slope_cm-1_per_GPa": 3.6, "kinetic_energy_and_motion": "O 95%; stretches La–O"}, {"frequency_cm-1": 279, "symmetry": "Eu", "allowed_in": "infrared", "gruneisen_parameter": 1.44, "slope_cm-1_per_GPa": 4.5, "kinetic_energy_and_motion": "O 95%; stretches La–O"}, {"frequency_cm-1": 290, "symmetry": "Eu", "allowed_in": "infrared", "gruneisen_parameter": 1.58, "slope_cm-1_per_GPa": 5.2, "kinetic_energy_and_motion": "O 92%; stretches La–O"}, {"frequency_cm-1": 337, "symmetry": "Eg", "allowed_in": "Raman", "gruneisen_parameter": 1.48, "slope_cm-1_per_GPa": 5.6, "kinetic_energy_and_motion": "O 98%; stretches La–O"}, {"frequency_cm-1": 355, "symmetry": "Au", "allowed_in": "infrared", "gruneisen_parameter": 1.1, "slope_cm-1_per_GPa": 4.4, "kinetic_energy_and_motion": "O 100%; stretches La–O"}, {"frequency_cm-1": 368, "symmetry": "Ag", "allowed_in": "Raman", "gruneisen_parameter": 1.07, "slope_cm-1_per_GPa": 4.4, "kinetic_energy_and_motion": "O 99%; stretches La–O"}, {"frequency_cm-1": 378, "symmetry": "Ag", "allowed_in": "Raman", "gruneisen_parameter": 0.67, "slope_cm-1_per_GPa": 2.9, "kinetic_energy_and_motion": "O 97%; stretches La–O"}, {"frequency_cm-1": 380, "symmetry": "Au", "allowed_in": "infrared", "gruneisen_parameter": 0.66, "slope_cm-1_per_GPa": 2.8, "kinetic_energy_and_motion": "O 82%; stretches La–O"}, {"frequency_cm-1": 432, "symmetry": "Eu", "allowed_in": "infrared", "gruneisen_parameter": 0.98, "slope_cm-1_per_GPa": 4.8, "kinetic_energy_and_motion": "O 98%; stretches La–O"}, {"frequency_cm-1": 443, "symmetry": "Eg", "allowed_in": "Raman", "gruneisen_parameter": 0.92, "slope_cm-1_per_GPa": 4.6, "kinetic_energy_and_motion": "O 96%; stretches La–O"}], "bulk_modulus_GPa": 89, "percent_change_of_axes_for_1_percent_of_volume": {"a": 0.29, "c": 0.42}}, "ground_state": {"method": "r²SCAN", "program": "dft", "energy_above_hull_meV_per_atom": 20, "magnetic_order": "none"}, "notes_on_the_results": {"notes": ["A separate calculation of its harmonic spectrum, by frozen waves, found no imaginary mode at its own wavevectors.", "The remaining notes are on the crystal's structure and ground state.", "In r²SCAN, a gap as narrow as this crystal's is often half the real one, or less."]}, "run_times": {"this_property": ["r²SCAN relaxation in a fixed cell, 5 runs (14 atoms, 162 k-points): from 12 s (3 steps) to 19 s (4 steps) on 16 vCPUs (AMD EPYC), summing to 76 s.", "r²SCAN DFPT Γ-point phonons with their ground state, 3 runs (14 atoms, 162 k-points): 40 to 74 s each on 16 vCPUs, summing to 2.9 min.", "Together these used 67 vCPU-minutes."]}}